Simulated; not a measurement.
{"formula": "La6Ge3Se14", "space_group": "P3", "property": "electric field gradients and quadrupole couplings", "method": {"name": "r²SCAN+rVV10", "program": "dft", "known_error": "In our tests on 74 crystals, 83 quadrupole couplings of various elements lay typically 10% from the measured ones, and within 25% four times in five, though small ones can be far off."}, "notes": ["The gradients are for atoms at rest. Vzz is the tensor's principal value of largest size. A coupling is the size of eQVzz/h, for the isotope's tabulated quadrupole moment Q (Stone, IAEA, INDC(NDS)-0833, 2021). A site's number counts its element's sites in the structure's order.", "The remaining notes are on the crystal's structure and ground state.", "The gap in r²SCAN+rVV10 is typically 20 to 30% too narrow, by our tests."], "caution": "Some of these results are doubtful; see the notes after them.", "structure": {"cell": {"a": 10.781, "c": 6.103}, "sites": [["La", "3d", 0.0237, 0.4615, 0], ["La", "3d", 0.308, 0.2038, 0.5063], ["Ge", "1a", 0, 0, 0.0924], ["Ge", "1b", "1/3", "2/3", 0.5847], ["Ge", "1c", "2/3", "1/3", 0.2423], ["Se", "1a", 0, 0, 0.7119], ["Se", "1b", "1/3", "2/3", 0.2049], ["Se", "3d", 0.0835, 0.2312, 0.2436], ["Se", "3d", 0.1857, 0.75, 0.7382], ["Se", "3d", 0.4103, 0.2423, 0.9922], ["Se", "3d", 0.5056, 0.0796, 0.4815]], "relaxed_in": "r²SCAN+rVV10", "starting_structure": "a guess, made by putting other elements into another crystal's structure, and relaxing or resizing it with learned potentials"}, "values": {"sites": {"La1": {"Vzz_1e21_V_per_m2": 6.61, "asymmetry": 0.99, "isotope": "139La", "quadrupole_coupling_size_MHz": 32.9, "highest_NQR_line_MHz": 6.31}, "La2": {"Vzz_1e21_V_per_m2": -6.3, "asymmetry": 0.95, "Vzz_axis": "at 44° to its shortest bond (to Se)", "isotope": "139La", "quadrupole_coupling_size_MHz": 31.4, "highest_NQR_line_MHz": 6.07}, "Ge1": {"Vzz_1e21_V_per_m2": -1.69, "asymmetry": 0.0, "isotope": "73Ge", "quadrupole_coupling_size_MHz": 8.03, "highest_NQR_line_MHz": 1.34}, "Ge2": {"Vzz_1e21_V_per_m2": -2.35, "asymmetry": 0.0, "isotope": "73Ge", "quadrupole_coupling_size_MHz": 11.1, "highest_NQR_line_MHz": 1.86}, "Ge3": {"Vzz_1e21_V_per_m2": 0.75, "asymmetry": 0.0, "isotope": "73Ge", "quadrupole_coupling_size_MHz": 3.57, "highest_NQR_line_MHz": 0.595}, "Se1": {"Vzz_1e21_V_per_m2": 31.1, "asymmetry": 0.0}, "Se2": {"Vzz_1e21_V_per_m2": 31.9, "asymmetry": 0.0}, "Se3": {"Vzz_1e21_V_per_m2": 32.4, "asymmetry": 0.04}, "Se4": {"Vzz_1e21_V_per_m2": 31.7, "asymmetry": 0.06}, "Se5": {"Vzz_1e21_V_per_m2": 8.86, "asymmetry": 0.31}, "Se6": {"Vzz_1e21_V_per_m2": 10.1, "asymmetry": 0.32}}}, "ground_state": {"method": "r²SCAN+rVV10", "program": "dft", "energy_above_hull_meV_per_atom": 0, "magnetic_order": "none"}, "notes_on_the_results": {"notes": ["Where the asymmetry is near 1, Vzz's sign and axis say little."]}, "run_times": {"this_property": ["r²SCAN+rVV10 single point with electric field gradients (23 atoms, 72 k-points): 41 s on 16 vCPUs (Intel Xeon)."]}}